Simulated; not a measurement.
{"formula": "La2WO6", "space_group": "P2_12_12_1", "property": "spin–orbit splittings at the band edges", "method": {"name": "r²SCAN with spin–orbit coupling", "program": "dft", "known_error": "In our tests on 11 semiconductors with no atom heavier than tellurium, r²SCAN's split-off energies were typically 5% under the measured ones (in Carrier and Wei, arXiv:cond-mat/0403409), while its gaps are usually too narrow, and its spin splittings have had only one test against measurement (Sakano et al., arXiv:1205.3005)."}, "notes": ["The bands, and so the gap, were made self-consistent with spin–orbit coupling, with no atom moved.", "Coordinates of k are in the reciprocal axes of the conventional cell.", "The remaining notes are on the crystal's structure and ground state.", "In a wide-gap oxide of Ti, V, Nb, Ta, Mo or W, the gap in r²SCAN is typically 0 to 15% below the measured edge of absorption, by our tests."], "caution": "The crystal's structure or ground state is in some doubt; see the notes after the results.", "structure": {"cell": {"a": 7.517, "b": 10.39, "c": 12.809}, "sites": [["La", "4a", 0.02, 0.2229, 0.4131], ["La", "4a", 0.0676, 0.0844, 0.9154], ["La", "4a", 0.2367, 0.0476, 0.1739], ["La", "4a", 0.2387, 0.5544, 0.3657], ["W", "4a", 0.0353, 0.3778, 0.1308], ["W", "4a", 0.051, 0.7287, 0.819], ["O", "4a", 0.0011, 0.2928, 0.8162], ["O", "4a", 0.0227, 0.5576, 0.7701], ["O", "4a", 0.0256, 0.2033, 0.081], ["O", "4a", 0.0286, 0.9433, 0.0704], ["O", "4a", 0.0496, 0.5451, 0.2069], ["O", "4a", 0.0986, 0.9474, 0.4814], ["O", "4a", 0.1514, 0.2485, 0.6107], ["O", "4a", 0.1746, 0.6571, 0.9351], ["O", "4a", 0.1747, 0.3042, 0.2485], ["O", "4a", 0.1768, 0.8821, 0.8505], ["O", "4a", 0.1788, 0.8518, 0.2943], ["O", "4a", 0.2509, 0.5897, 0.5556]], "relaxed_in": "r²SCAN", "starting_structure": "a calculated one from the Materials Project"}, "values": {"r²SCAN_gap_without_the_coupling_eV": 3.72, "r²SCAN_gap_with_the_coupling_eV": 3.63, "valence_top_at": "near k = (0.33, 0, 0)", "conduction_bottom_at": "near k = (0, 0.42, 0)", "valence_spin_splitting_meV": 18, "valence_spin_splitting_coefficient_α_eV_Å": 0.07, "conduction_spin_splitting_meV": 10, "conduction_spin_splitting_coefficient_α_eV_Å": 0.1}, "ground_state": {"method": "r²SCAN", "program": "dft", "energy_above_hull_meV_per_atom": 7, "magnetic_order": "none"}, "notes_on_the_results": {"notes": ["Without the coupling, neither edge is a threefold level that lies clear of the other bands, so no split-off energy is given.", "Spins at the valence edge: the band's two branches lie 18 meV apart. The edge lies 0.139 Å⁻¹ from the zone-boundary point k = (0.5, 0, 0), where time reversal makes them meet, and 9.5 meV higher than the band there. Near that point they part by 2αk, with a linear coefficient α of 0.07 eV Å along [1 0 0] and next to nothing across it. The spins keep mostly to one axis, along [1 0 0]. Their component along it makes up 100% of their squared length, with each direction of k weighted by its splitting squared. Rashba's pattern makes up 0% of the spins' squared length, with the same weights.", "Spins at the conduction edge: the band's two branches lie 10 meV apart. The edge lies 0.050 Å⁻¹ from the zone-boundary point k = (0, 0.5, 0), where time reversal makes them meet, and 2.7 meV lower than the band there. Near that point they part by 2αk, with a linear coefficient α of 0.10 eV Å along [0 1 0] and next to nothing across it. The two branches carry next to no spin. What they have is about 3% of a full spin, and its share on one axis, 100%, doesn't count.", "The remaining notes are on the crystal's structure and ground state.", "The crystal lies 7 meV per atom above another structure of this formula, one from the Materials Project in space group P2_12_12_1 too but with its atoms arranged differently."]}, "run_times": {"this_property": ["r²SCAN+SOC single point with band energies (72 atoms, 12 k-points, with a search for the band edges over many further k-points): 15 min on 16 vCPUs (AMD EPYC)."]}}